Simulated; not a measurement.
{"material": "amorphous Zr₆₆Al₃₄ oxide", "nominal_atomic_percent": {"Al": 12.01, "O": 64.66, "Zr": 23.32}, "how_its_cells_were_made": "The learned potential PET-MAD-S 1.6 cooled 6 melts of about 100 atoms (starting temperature 3500 to 3900 K) at 77 to 87 K/ps, with its pressure corrected to DFT's, to 45% of their starting temperature, and then to 300 K in a few ps. VASP, in r²SCAN+rVV10 without spin, then relaxed each glass's atoms and volume at 0 K. Springs kept the hot anions from pairing. So fast a quench leaves more disorder than a real glass has, and the composition may really crystallise or unmix.", "cells": 6, "density": {"method": "The volume that VASP's r²SCAN+rVV10 gave after the learned potential's quench.", "known_error": "It was 4% from the measured density (root mean square) in 45 oxide glasses and dense films.", "g_per_cm3": 4.94}, "thermal_conductivity": {"method": "Calculated by the harmonic theory of Allen and Feldman, in r²SCAN+rVV10 without spin, by our plane-wave PAW DFT code. That relaxed each cell's atoms again at its volume, to 0.003 eV/Å, and found its force constants by perturbation theory, at 500 eV and Γ. They were interpolated to 4×4×4 wavevectors, with the long-ranged forces of the Born charges. A mode's diffusivity sums its couplings to the others by the heat flux, and we gave that sum's delta function a Gaussian's standard deviation of 1.2 to 1.3 meV, which is four spacings of the lower half of the modes. The modes have Bose–Einstein statistics, and the structure is frozen at every temperature. Anharmonicity, the long free paths of sound waves, any electrons' heat and a film's interfaces are left out.", "known_error": "It usually reads low, and it failed its check on films. For about 55 bulk oxide glasses at room temperature, it gave a median 0.8 of the measured value, and 0.65 to 1.1 for eight in ten. About a quarter of those were measured as diffusivities, which we multiplied by our own heat capacities. For 19 oxide and nitride films the median was 0.8 too, but that range was 0.5 to 1.6, and it predicted the changes between one laboratory's films no better than assuming none. In–Zn and In–Ga–Zn oxides read 0.45 to 0.75, and no oxide of Hf or Zr could be checked. Other temperatures are nearly unchecked, and the cold values can be much lower still, as Si₃N₄'s was at 100 K.", "numerical_tests": "In tests on three to fourteen oxide cells each, other k-points, a higher cutoff or HSE06 moved the value at 300 K by under 2%. Twice the atoms moved Al₂O₃'s by 2%, and SiO₂'s by −1 ± 8%. VASP's force constants, with our own sum, agreed within 3% in two cells.", "cautions": ["Some of these results are doubtful; see the notes after them."], "at_300_k_w_per_m_k": 1.1, "its_standard_error_over_the_cells": 0.003, "by_cell_at_300_k_w_per_m_k": {"1": 1.09, "2": 1.09, "3": 1.1, "4": 1.11, "5": 1.1, "6": 1.09}, "thermal_diffusivity_at_300_k_mm2_per_s": 0.43, "by_temperature_w_per_m_k": {"100 K": 0.489, "150 K": 0.718, "200 K": 0.888, "250 K": 1.01, "300 K": 1.1, "400 K": 1.21, "500 K": 1.27, "600 K": 1.31}, "notes_on_the_results": {"cautions": ["In cell 4, some interpolated modes away from Γ are imaginary, and are left out."]}}, "minimum_thermal_conductivity": {"method": "Cahill and Pohl's formula, for comparison, with the speeds of sound from Voigt's averages of VASP's r²SCAN+rVV10 elastic constants. For those a learned potential proposed how the ions follow a strain.", "known_error": "For about 75 oxides and nitrides, the value at 300 K was a median 1.0 times the measured one, and 0.7 to 1.6 for eight in ten. Such cells' Young's moduli average about a fifth under the measured ones, so the speeds are probably a tenth low.", "longitudinal_and_transverse_speeds_km_per_s": [6.35, 3.31], "at_300_k_w_per_m_k": 1.2, "at_high_temperature_w_per_m_k": 1.4}, "thermodynamics": {"method": "Our harmonic sums over the same r²SCAN+rVV10 modes of our DFT code, at constant volume.", "known_error": "They weren't checked against measurements. They leave out anharmonicity, expansion, the glass transition and the configurational entropy.", "heat_capacity_j_per_g_k": {"100 K": 0.181, "150 K": 0.297, "200 K": 0.392, "250 K": 0.464, "300 K": 0.517, "400 K": 0.587, "500 K": 0.627, "600 K": 0.651}, "vibrational_entropy_at_300_k_j_per_k_and_mole_of_atoms": 16.9, "zero_point_energy_mev_per_atom": 75.2}, "vibrations": {"method": "Our sums over the same harmonic r²SCAN+rVV10 modes and Allen–Feldman diffusivities of our DFT code, with the cells pooled. A participation ratio is 1 where all atoms share a mode's energy equally.", "known_error": "They weren't checked against measurements. In four cells of various glasses, VASP's wavenumbers agreed within about 5 cm⁻¹ (root mean square). So small a cell describes the lowest band poorly, and overstates a localised mode's participation ratio.", "columns": ["per cent of the modes", "their mean diffusivity in mm²/s", "per cent of the conductivity at 300 K", "their mean participation ratio at Γ", "per cent of the infrared intensity at Γ, by the Born charges of every cell"], "by_wavenumber_per_cm": {"0 to 100": [4.8, 0.884, 13.4, 0.25, 1.0], "100 to 200": [15.4, 0.533, 25.3, 0.33, 4.9], "200 to 300": [16.9, 0.439, 21.2, 0.45, 14.7], "300 to 400": [15.8, 0.366, 14.8, 0.46, 21.2], "400 to 500": [14.6, 0.338, 11.0, 0.41, 22.8], "500 to 600": [12.2, 0.309, 7.1, 0.37, 17.3], "600 to 700": [8.6, 0.302, 3.9, 0.32, 8.8], "700 to 800": [7.5, 0.279, 2.6, 0.24, 5.7], "800 to 900": [3.6, 0.177, 0.6, 0.12, 3.2], "900 to 1000": [0.5, 0.108, 0.0, 0.03, 0.3], "1000 to 1100": [0.1, 0.023, 0.0, 0.02, 0.2]}}, "dielectric_response": {"method": "Perturbation theory in r²SCAN+rVV10 by our DFT code, on a shifted 2×2×2 mesh, with the ions' part from the harmonic modes at Γ. One soft mode can dominate that part in a cell, so these are medians over every cell.", "known_error": "These weren't themselves checked against measurements. In 356 oxide cells both constants were a median 2% above those of a method in VASP, whose static constant erred by about 25% against measured oxides. That one was 1.6 to 1.8 times too high for five of nine films with much La or Zr, and only 0.4 to 0.6 of the four highest measured constants, those of Nb₂O₅, SrTa₂O₆, LaLuO₃ and a bismuth borate.", "electronic_dielectric_constant": 4.22, "static_dielectric_constant": 20.0, "mean_born_charges_e": {"Al": 3.02, "O": -2.37, "Zr": 5.0}}, "run_times": ["r²SCAN+rVV10 relaxation, perturbation theory with a field and Allen–Feldman sums in our DFT code, 6 runs (99 to 102 atoms): 304 to 642 s each on 16 vCPUs (AMD EPYC)."]}